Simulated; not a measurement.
{"formula": "Cu3VTe4", "space_group": "P-43m", "property": "spin–orbit splittings at the band edges", "method": {"name": "r²SCAN with spin–orbit coupling", "program": "dft", "known_error": "In our tests on 11 semiconductors with no atom heavier than tellurium, r²SCAN's split-off energies were typically 5% under the measured ones (in Carrier and Wei, arXiv:cond-mat/0403409), while its gaps are usually too narrow, and its spin splittings have had only one test against measurement (Sakano et al., arXiv:1205.3005)."}, "notes": ["The bands, and so the gap, were made self-consistent with spin–orbit coupling, with no atom moved.", "Coordinates of k are in the reciprocal axes of the conventional cell.", "The remaining notes are on the crystal's structure and ground state.", "r²SCAN+rVV10 puts Cu's and Ag's filled d levels too high, so such a compound's gap is typically 0.6 to 1.1 eV too narrow, and can close."], "values": {"r²SCAN_gap_without_the_coupling_eV": 0.74, "r²SCAN_gap_with_the_coupling_eV": 0.65, "valence_top_at": "near k = (0.49, 0.49, 0.49)", "conduction_bottom_at": "X", "valence_split_off_energy_eV": 0.27, "valence_spin_splitting_meV": 2, "conduction_spin_splitting_meV": 0, "conduction_spin_splitting_coefficient_α_eV_Å": "under 0.05"}, "structure": {"cell": {"a": 5.846}, "sites": [["Cu", "3c", 0, 0.5, 0.5], ["V", "1b", 0.5, 0.5, 0.5], ["Te", "4e", 0.2467, 0.2467, 0.2467]], "relaxed_in": "r²SCAN+rVV10", "starting_structure": "a calculated one from the Materials Project"}, "ground_state": {"method": "r²SCAN+rVV10", "program": "dft", "energy_above_hull_meV_per_atom": 0, "magnetic_order": "none"}, "notes_on_the_results": {"notes": ["Without the coupling, the valence edge at R is a threefold level. With it, the edge there is fourfold, counting spins, and a twofold level lies 265 meV lower, which is the split-off energy.", "Without the coupling, the conduction edge isn't a threefold level that lies clear of the other bands, so it gets no split-off energy.", "Spins at the valence edge: the band's two branches lie 2.0 meV apart. The edge lies 0.012 Å⁻¹ from R, where time reversal makes them meet, and 1.4 meV higher than the band there. At R the level is fourfold, or nearly, so no one Rashba coefficient describes it. In the directions that were tried, a step of 0.004 Å⁻¹ parts the two levels nearest the gap as an α of up to 0.08 eV Å would, which doesn't count.", "Spins at the conduction edge: the band's two branches lie within 1 meV of each other. Near X they have no splitting that is linear in k, or one with a coefficient under 0.05 eV Å."]}, "run_times": {"this_property": ["r²SCAN single point, 2 runs (8 atoms): 4 s (54 k-points) and 7 s (256 k-points) on 4 vCPUs (AMD EPYC).", "r²SCAN single point with band energies, 2 runs (8 atoms, 108 k-points): 18 s (bands at 44 k-points) and 22 s (bands at 51 k-points) on 4 vCPUs (AMD EPYC).", "r²SCAN+SOC single point with band energies (8 atoms, 5×5×5 k-mesh, with a search for the band edges): 3.5 min on 16 vCPUs (AMD EPYC).", "Together these used 60 vCPU-minutes."]}}